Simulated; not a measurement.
{"reaction": "SbMe2F → SbMe2 + F", "what": "Loss of F from fluorodimethylantimony as a radical, in the gas", "ligands": {"Me": "methyl"}, "about": "Each species is calculated as one uncharged molecule in vacuum, in its lowest form found, whatever its form in a real solid, liquid or vapour. Molecules are chosen to fill series, and some have never been made.", "series": ["Loss of F from MMe2F as a radical, in the gas", "Loss of X from SbMe2X as a radical, in the gas", "Loss of F from SbFZ2 as a radical, in the gas"], "method": {"program": "The DFT code, in Gaussian basis sets, with all electrons and scalar relativity (X2C).", "structures": "Shapes, conformers and spins were searched with the learned potential OrbMol-v2. The lowest few of each spin were then relaxed in PBE0-D3(BJ), which also gave the harmonic vibrations. That used x2c-TZVPPall on C and H, and the energies' basis on other atoms.", "energies": "Single points on those structures, each with a search for lower electronic states, in x2c-TZVPPall (quadruple zeta from K on) with added diffuse functions, and with no counterpoise correction. Open shells are unrestricted, and so is a singlet where that lowers it. Each species has the spin that is lowest in ωB97M-V, which is the main method. ωB97M(2) is a double hybrid.", "CCSD(T)": "On restricted Hartree–Fock orbitals, in x2c-TZVPPall, plus MP2's change on going to x2c-QZVPPall with added diffuse functions. Hf to Hg instead have cc-pwCVTZ-PP and cc-pwCVQZ-PP, with core potentials. The valence is correlated, with any shells just under it, and the rest is frozen. It isn't extrapolated to a complete basis.", "thermal_terms": "An ideal gas at 1 bar, of rigid rotors with PBE0-D3(BJ)'s unscaled harmonic vibrations. The entropy of modes under about 100 cm⁻¹ is damped by Grimme's formula. Only one conformer counts, so entropies and free energies of floppy molecules are rough. All the methods share these terms, and the spin–orbit shift.", "charges_and_bond_orders": "Intrinsic charges and spin populations come from the DFT code's own form of intrinsic atomic orbitals, and bond orders are Wiberg–Mayer indices in similar orbitals.", "spin_orbit_coupling": "Its shift is that of self-consistent two-component PBE0, in a triple-zeta basis with spin–orbit core potentials on heavy atoms. A light degenerate radical has its first-order lowering instead, and a free F, Cl or Br atom has its hydride's shift plus that lowering (an atom's from the DFT code's built-in PBE atom)."}, "check_against_measurements": "On 36 measured main-group bond enthalpies (nearly all to H, halogens or alkyls, and none of them to Ga or In), ωB97M-V is off by a mean of 10 kJ/mol (3.1%), and passes the marks that were set beforehand. Its changes between like molecules are 18% off, and 40 of the 40 clear ones have the right sign. The other methods' mean errors are PBE0-D3(BJ) 4.7% on 39, r²SCAN-D4 5.4% on 39, ωB97M(2) 3.3%, CCSD(T) 3.3% on 38. Cases that the two ωB97M functionals were probably fitted to don't count for those.", "check_of_the_search": "Of 139 random reactions that were searched again, with 2.5 times the effort and other random starts, 0 of 263 species and 2 of 32 saddles came out over 4 kJ/mol lower. The largest fall in a barrier was 41 kJ/mol (13%). The reaction enthalpies moved by a mean of 0.1 kJ/mol (0.04%). That leaves out 1 whose repeat hadn't ended.", "products_less_reactants": {"enthalpy_at_298_K_kJ_per_mol": {"ωB97M-V": 457.5, "PBE0-D3(BJ)": 445.5, "r²SCAN-D4": 456.8, "ωB97M(2)": 458.4, "CCSD(T)": 451.7}, "agreement": "The 5 values agree on its sign. They span 13 kJ/mol, or 3% of ωB97M-V's.", "its_parts_kJ_per_mol": {"ωB97M-V electronic energy": 463.5, "spin–orbit shift": -2.6, "PBE0-D3(BJ) zero-point energy": -6.4, "heating to 298 K": 3.1}, "PBE0-D3(BJ)_entropy_at_298_K_J_per_mol_K": 131, "ωB97M-V_Gibbs_energy_at_1_bar_kJ_per_mol": {"298 K": 418, "500 K": 391, "700 K": 365}, "D3(BJ)_dispersion's_part_of_PBE0's_value_kJ_per_mol": 2.4}, "the_broken_bond_in_PBE0-D3(BJ)": {"ligand": "F", "distances_Å": {"Sb–F": 1.931}, "bond_order": 0.6, "relaxed_force_constant_N_per_m": 339, "ligand's_intrinsic_charge_e": -0.61, "ligand's_Bader_charge_e": -0.74, "electronic_energy_to_part_the_unrelaxed_fragments_kJ_per_mol": 452, "their_relaxation_afterwards_kJ_per_mol": {"the rest": -1, "the ligand": 0}}, "ceilings_on_the_rate": {"method": "A rough ceiling, as no path was searched: the equilibrium constant, times the rate at which the two products would rejoin if every collision of hard spheres 5 Å across did so, and at most kT/h. A barrier to rejoining, a change of spin or the need to line up makes the real rate lower, perhaps by powers of ten. It's the forward rate alone, in the high-pressure limit, so a small molecule at a reactor's pressure can be far slower, and a surface far faster. The rates aren't checked against measurements, and an error of 10 kJ/mol changes one 8-fold at 300 °C. The methods share their entropies, whose error can be tenfold too, and isn't in the spread.", "200 °C": {"log10_of_the_rate_per_s": {"ωB97M-V": -33.6, "PBE0-D3(BJ)": -32.3, "r²SCAN-D4": -33.6, "ωB97M(2)": -33.7, "CCSD(T)": -33.0}, "spread_across_methods_in_powers_of_ten": 1.4, "in_ωB97M-V": {"set_by": "the products' parting", "ΔH_kJ_per_mol": 458, "log10_of_the_prefactor_of_exp(−ΔH/RT)_per_s": 16.9}}, "300 °C": {"log10_of_the_rate_per_s": {"ωB97M-V": -24.9, "PBE0-D3(BJ)": -23.8, "r²SCAN-D4": -24.8, "ωB97M(2)": -24.9, "CCSD(T)": -24.3}, "spread_across_methods_in_powers_of_ten": 1.2, "in_ωB97M-V": {"set_by": "the products' parting", "ΔH_kJ_per_mol": 458, "log10_of_the_prefactor_of_exp(−ΔH/RT)_per_s": 16.9}}, "400 °C": {"log10_of_the_rate_per_s": {"ωB97M-V": -18.7, "PBE0-D3(BJ)": -17.8, "r²SCAN-D4": -18.6, "ωB97M(2)": -18.8, "CCSD(T)": -18.2}, "spread_across_methods_in_powers_of_ten": 1.0, "in_ωB97M-V": {"set_by": "the products' parting", "ΔH_kJ_per_mol": 458, "log10_of_the_prefactor_of_exp(−ΔH/RT)_per_s": 16.8}}}, "species": [{"species": "SbMe2F", "name": "fluorodimethylantimony", "formula": "C2H6FSb", "spin": "singlet", "starts_relaxed": {"by the learned potential": 16, "by DFT, until clearly higher": 1}, "in_PBE0-D3(BJ)": {"bonds_to_the_centre": [{"ligand": "Me", "count": 2, "distances_Å": {"Sb–C": 2.141}, "bond_order": 0.94, "relaxed_force_constant_N_per_m": 215, "ligand's_intrinsic_charge_e": -0.24}, {"ligand": "F", "count": 1, "distances_Å": {"Sb–F": 1.931}, "bond_order": 0.6, "relaxed_force_constant_N_per_m": 339, "ligand's_intrinsic_charge_e": -0.61}], "angles_degrees": {"C–Sb–C": [94], "C–Sb–F": [94]}, "centre's_charge_e": {"intrinsic": 1.1, "Bader": 1.43}, "dipole_moment_D": 2.71, "highest_filled_level_eV": -7.06, "orbital_gap_eV": 6.08, "zero_point_energy_kJ_per_mol": 194.1, "entropy_at_298_K_J_per_mol_K": 349, "strongest_harmonic_infrared_bands_[cm⁻¹,km/mol]": [[532, 47], [593, 81], [746, 19], [834, 21], [1458, 16]], "atoms_Å": "Sb 0.000 0.000 0.000; C 0.823 -1.366 -1.429; H 1.572 -0.866 -2.041; H 0.018 -1.738 -2.061; H 1.291 -2.201 -0.904; C -1.522 -1.360 0.646; H -1.061 -2.204 1.162; H -2.213 -0.862 1.325; H -2.061 -1.718 -0.231; F -1.141 0.870 -1.292"}}, {"species": "SbMe2", "name": "dimethylantimony", "formula": "C2H6Sb", "spin": "doublet", "⟨S²⟩_in_ωB97M-V": 0.754, "starts_relaxed": {"by the learned potential": 16, "by DFT, until clearly higher": 1}, "in_PBE0-D3(BJ)": {"bonds_to_the_centre": [{"ligand": "Me", "count": 2, "distances_Å": {"Sb–C": 2.16}, "bond_order": 0.97, "relaxed_force_constant_N_per_m": 205, "ligand's_intrinsic_charge_e": -0.23}], "angles_degrees": {"C–Sb–C": [93]}, "centre's_charge_e": {"intrinsic": 0.46, "Bader": 0.7}, "centre's_intrinsic_spin_population": 1.01, "dipole_moment_D": 0.82, "highest_filled_level_eV": -5.53, "orbital_gap_eV": 3.17, "zero_point_energy_kJ_per_mol": 187.7, "entropy_at_298_K_J_per_mol_K": 322, "strongest_harmonic_infrared_bands_[cm⁻¹,km/mol]": [[522, 40], [838, 24], [1455, 16], [3054, 23], [3163, 12]], "atoms_Å": "Sb 0.000 0.000 0.000; C 1.793 -0.312 -1.163; H 2.605 0.291 -0.754; H 2.077 -1.364 -1.120; H 1.621 -0.027 -2.200; C 0.912 -0.697 1.830; H 0.193 -0.646 2.646; H 1.244 -1.728 1.705; H 1.774 -0.073 2.070"}}, {"species": "F", "name": "fluorine atom", "formula": "F", "smiles": "[F]", "spin": "doublet", "⟨S²⟩_in_ωB97M-V": 0.752}], "run_times": ["search over shapes, conformers and spins, with the learned potential OrbMol-v2, 2 runs (9 to 10 atoms): 25 to 36 s each on 4 vCPUs (AMD EPYC).", "PBE0-D3(BJ) relaxations and vibrations, in the DFT code, 3 runs (1 to 10 atoms): 4 to 82 s each on 4 vCPUs (AMD EPYC).", "single points in four functionals, with PBE0's charges and bond orders, in the DFT code, 3 runs (1 to 10 atoms): 3 to 71 s each on 4 vCPUs (AMD EPYC).", "PBE0 single points without and with spin–orbit coupling, in the DFT code, 3 runs (2 to 10 atoms): 3 to 20 s each on 4 vCPUs (AMD EPYC).", "CCSD(T) in a triple-zeta basis, and MP2 in a quadruple-zeta one, in the DFT code (10 atoms): 24 s on 16 vCPUs (AMD EPYC).", "CCSD(T) in a triple-zeta basis, and MP2 in a quadruple-zeta one, in the DFT code (9 atoms): 71 s on 8 vCPUs (Intel Xeon).", "CCSD(T) in a triple-zeta basis, and MP2 in a quadruple-zeta one, in the DFT code (1 atoms): 4 s on 4 vCPUs (AMD EPYC).", "PBE0-D3(BJ) single points of the two unrelaxed fragments, in the DFT code (9 atoms): 8 s on 4 vCPUs (AMD EPYC)."]}